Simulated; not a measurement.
{"formula": "La2GeBrCl", "space_group": "P3m1", "property": "band gap", "method": {"name": "HSE06, without phonons or spin–orbit coupling, but for the values that name the coupling", "program": "dft", "known_error": "In our tests on 27 semiconductors to which it gave under 1 eV, HSE06 missed the measured gap by 0.2 eV on average."}, "structure": {"cell": {"a": 4.417, "c": 9.284}, "sites": [["La", "1a", 0, 0, 0], ["La", "1b", "1/3", "2/3", 0.3671], ["Ge", "1c", "2/3", "1/3", 0.1863], ["Br", "1a", 0, 0, 0.5585], ["Cl", "1b", "1/3", "2/3", 0.8436]], "relaxed_in": "r²SCAN+rVV10", "starting_structure": "a calculated one from the Open Quantum Materials Database"}, "values": {"band_gap_eV": 0.72, "gap_type": "indirect", "valence_top_at": "Γ", "conduction_bottom_at": "M", "least_direct_gap_eV": 0.88, "least_direct_gap_at": "M", "band_gap_with_spin_orbit_eV": 0.67}, "ground_state": {"method": "r²SCAN+rVV10", "program": "dft", "energy_above_hull_meV_per_atom": 3, "band_gap_eV": 0.59, "magnetic_order": "none"}, "notes_on_the_results": {"notes": ["The gap with spin–orbit coupling is HSE06's, less the 0.05 eV that the coupling takes from the gap in r²SCAN on this structure."]}, "run_times": {"this_property": ["HSE06 single point with band energies (5 atoms, 108 k-points, bands at 5 k-points): 20 s on 16 vCPUs (AMD EPYC).", "r²SCAN single point, 2 runs (5 atoms): 8 s (75 k-points) and 10 s (243 k-points) on 4 vCPUs (Intel Xeon).", "r²SCAN single point with band energies, 2 runs (5 atoms, 196 k-points): 11 s (bands at 22 k-points) and 16 s (bands at 113 k-points) on 4 vCPUs (Intel Xeon).", "r²SCAN+SOC single point with band energies (5 atoms, 108 k-points, with a search for the band edges over many further k-points): 26 s on 16 vCPUs (Intel Xeon).", "Together these used 15 vCPU-minutes.", "Of these, the runs added for a study of the band edges with spin–orbit coupling (methods run: r²SCAN, r²SCAN+SOC) used 9.9 vCPU-minutes.", "A calculation may also rest on runs that weren't added for it."]}}